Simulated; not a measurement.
{"material": "Fm-3m ErSb(100) on Fm-3m LaSe(100)", "family": "joints between two conductors", "design": {"substrate": "LaSe", "film": "ErSb", "fit": 1}, "method": "One abrupt interface between two stoichiometric slabs in vacuum, at 0 K, with the film strained to the substrate. Indices are on the axes of each space group's standard setting. Each crystal was relaxed beforehand in r²SCAN+rVV10 in VASP. The learned potential PET-MAD ranked its faces and endings, and with D3 chose the arrangement, and but for magnetic metals and some other magnets set the film's thinning and inner displacements and each slab's far face, which DFT holds as they are. r²SCAN+rVV10 in our DFT code (PAW, 480 eV, dipole correction) relaxed up to 6 Å on each side of the interface, and the same atoms of each slab alone, for up to three pairs of endings. The values are those of the pair with the highest work of separation less the cost of its two cuts, which is the potential's less what the bare slabs gain in DFT.", "check_against_measurements": {"summary": "The works were compared with published values for 30 pairs. The 6 pairs of solid elements, whose values rest on estimated surface energies, were 0.27 J/m² off (root mean square), but the 24 of a metal on a carbide, nitride or boride, mostly measured as liquid drops and then raised by 28% (the median by which the solid metals' calculated surface energies exceed their liquids' measured surface tensions), were 1.3 J/m² too high on average, and their differences hardly beat predicting none (1.15 against 1.26 J/m²). The work functions of 41 faces, nearly all of elements, were 0.31 eV off, and 0.11 eV too low on average. Works between other compounds, and the distance, are unchecked. About a fifth of the library was added after this comparison: most of its magnets, ordered alloys and semimetals, every crystal of over 24 atoms, and those with Pr, Nd or a noble gas.", "properties": {"work of separation": {"bar": "missed, with an error in a change of 1.18 J/m², against a bar of 0.45 and 1.44 for predicting no change", "least_change_taken_as_resolved": "1.45 J/m²"}, "contact potential": {"bar": "missed, with an error in a change of 0.41 eV, against a bar of 0.30 and 0.82 for predicting no change", "least_change_taken_as_resolved": "0.45 eV"}}}, "known_limit": "Where our DFT code holds a lanthanide's 4f shell in the core, it uses pslibrary's PAW files with an added f projector. That projector was set by agreement with VASP, so a repeat in VASP isn't wholly independent.", "warnings": ["The 4f electrons of Er are held in the core, as for a trivalent atom, by pslibrary's PAW files with an added f projector that was set by agreement with VASP.", "Nothing tests how far the two crystals would react in time, or whether this interface could be grown. Other faces, endings or oxygen contents can give very different values."], "caution": "Some of these results are doubtful; see the notes after them.", "substrate": {"formula": "LaSe", "space_group": "Fm-3m", "lattice_lengths_A": [6.083, 6.083, 6.083], "face": "(100)", "cells_in_the_ending": 1, "outer_planes_before_relaxing": "LaSe, LaSe at 3.0 Å", "on_the_relaxed_bare_face": "each element's outermost atom lies at a depth of 0.0 Å for Se and 0.3 Å for La", "bare_work_function_eV": 2.33}, "film": {"formula": "ErSb", "space_group": "Fm-3m", "lattice_lengths_A": [6.12, 6.12, 6.12], "face": "(100)", "cells_in_the_ending": 1, "outer_planes_before_relaxing": "ErSb, ErSb at 3.1 Å", "on_the_relaxed_bare_face": "each element's outermost atom lies at a depth of 0.0 Å for Sb and 0.3 Å for Er", "note": "The lattice lengths are the unstrained crystal's, and the bare levels the strained film's.", "bare_work_function_eV": 4.12}, "fit": "1 cell of ErSb(100) on 1 of LaSe(100), with [01-1] along [011], in 18.5 Å² and 16 atoms; the film is strained by −0.6% and −0.6% in the plane and +0.4% along its normal", "values": {"work_of_separation_J_per_m2": 1.51, "shortest_distance_across_A": 2.99, "contact_potential_eV": 1.79}, "standard_errors": {}, "definitions": {"work_of_separation_J_per_m2": "The energy to part the interface into two relaxed slabs, with the film still strained.", "shortest_distance_across_A": "The shortest distance between an atom of the substrate and one of the film.", "contact_potential_eV": "The film's work function less the substrate's, on the bare faces that join."}, "search": ["the learned potential PET-MAD, with D3's dispersion, relaxed 32 placings, and has a work of separation of 1.42 J/m² for this one", "LaSe ends, before relaxing and in one cell of its face, in LaSe, LaSe at 3.0 Å", "ErSb ends, before relaxing and in one cell of its face, in ErSb, ErSb at 3.1 Å", "the potential has no spin, and was given Y in place of Er"], "other_endings": [], "bonding": "shortest distance across 2.99 Å (Er–Se, the film's atom first); contacts within 1.17 times their covalent radii and 0.7 Å of both atoms' shortest: Er–Se 5.4 per nm² at 2.99 Å, Sb–La 5.4 per nm² at 3.15 Å", "structure": {"cell_A": [[4.302, 0.0, 0.0], [0.0, 4.302, 0.0], [0.0, 0.0, 35.84]], "symbols": "La Se La Se La Se La Se Er Sb Er Sb Er Sb Er Sb", "substrate_atoms": 8, "positions_from_the_learned_potential_A": [[2.15, 2.16, 7.34], [4.3, 0.01, 7.05], [4.3, 0.0, 10.2], [2.15, 2.15, 10.24], [2.15, 2.14, 13.23], [4.3, 4.29, 13.24], [4.3, 4.28, 16.25], [2.15, 2.13, 16.35], [0.0, 4.27, 28.52], [2.15, 2.12, 28.79], [2.16, 2.12, 25.6], [0.0, 4.27, 25.52], [0.0, 4.28, 22.48], [2.15, 2.12, 22.47], [2.15, 2.13, 19.37], [4.3, 4.28, 19.39]], "relaxed_positions_A": [[2.15, 2.16, 7.34], [4.3, 0.01, 7.05], [4.3, 0.0, 10.2], [2.15, 2.15, 10.24], [2.15, 2.14, 13.22], [4.3, 4.29, 13.24], [4.3, 4.28, 16.24], [2.15, 2.13, 16.37], [-0.0, 4.27, 28.46], [2.15, 2.12, 28.73], [2.15, 2.12, 25.55], [0.0, 4.27, 25.46], [0.0, 4.27, 22.44], [2.15, 2.12, 22.44], [2.15, 2.13, 19.37], [4.3, 4.28, 19.39]], "largest_force_eV_per_A": 0.026}, "notes_on_the_results": {"warnings": ["ErSb has few states at its Fermi level, which its faces, strain or doping can therefore move, and it's calculated without spin–orbit coupling."]}, "run_times": ["structure search with the learned potential PET-MAD and D3 (16 atoms): 69 s on 16 vCPUs (AMD EPYC).", "r²SCAN+rVV10 relaxation of a slab in our DFT code, 3 runs (8 to 16 atoms): 25 to 38 s each on 16 vCPUs (AMD EPYC).", "r²SCAN+rVV10 single point of a slab in our DFT code, 3 runs (8 to 16 atoms): 33 to 64 s each on 16 vCPUs (AMD EPYC, Intel Xeon)."]}